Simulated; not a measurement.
{"defect": "a dangling bond on Si, backed by two Si and one O", "passivant": "O", "place": "0.6 Å into the Si from interface 1, the upper (001) face of Si under SiO₂", "stack": "HfO₂/SiO₂ on Si(001)", "series": ["one dangling bond's passivants (at H102, a dangling bond on Si, backed by two Si and one O) in a stack of HfO₂/SiO₂ on Si(001), by the passivant", "O on the dangling bonds in a stack of HfO₂/SiO₂ on Si(001)", "O, at the dangling bond that H102 leaves in a stack of HfO₂/SiO₂ on Si(001), and in stacks of the same bonding, by the channel's share of Ge"], "model": "The clean cell has 289 atoms and is 10.9 × 10.9 Å in the plane. It repeats 16 Å of Si, 6 Å of amorphous SiO₂, 10 Å of amorphous HfO₂ and 6 Å of amorphous SiO₂, with no vacuum. The cell is a periodic stack of 16 Å of Si(001), at its own r²SCAN lattice in the plane, and 10 Å of amorphous HfO₂, of about 9.5 g/cm³, with 6 Å of amorphous SiO₂ between them on each side. The channel's two faces have 24 Si–O and 4 Si–H bonds, and 2 Si–Si between their own atoms. The film has just enough oxygen to close every shell. The learned potentials NEP89 and PET-MAD melted the film and cooled it over about 160 ps, with restraints that kept the faces' chosen bonds, the layers and a small dipole, and kept it from crystallising. It was chosen from several such quenches for a clean gap and a weak field in the channel, in r²SCAN. r²SCAN made and undid 24 defects in it, to let it settle, and relaxed its atoms and its period. A real interface has many local structures, and this is only one model.", "method": "Plane-wave PAW DFT in our DFT code, with waves that fade out about a cutoff of 510 eV and end at 561, the one k-point (¼, ¼, ¼) and 0.01 eV of Gaussian smearing. The meta-GGA r²SCAN and the screened hybrid HSE06 each relaxed all the atoms, at a fixed lattice. The learned potential PET-MAD, which knows no charge, relaxed 12 starts of the bare defect and 40 with the passivant, and proposed their forms. Rough neutral single points, and then the relaxed states' orbitals, suggested which charges could be stable with the Fermi level between about -1.6 and 2.7 eV on HSE06's scale below. No charge past ±4 was tried, nor past ±2 in a cell that differs from the clean one only by an O atom or an added H. r²SCAN relaxed the likeliest forms, and any that were built by rule, with the charge +1, 0 or −1 when bare and +3, +2, +1, 0 or −1 with the passivant. In each charge that the passivated one held, it also relaxed any new form among the lowest two that another learned potential found from those forms and 32 or more distortions. For the passivated defect that search had two rounds, whose starts and forms are counted together, repeats included. The second had more and other distortions, and handed up to twice as many forms to r²SCAN. HSE06 relaxed the lowest of them, and further starts. Each charge's lowest state was then solved again with a free spin and a search for lower electronic states. A charge counts only if it stays at the defect, and its periodic images are removed by this study's own solution of Komsa and Pasquarello's model for layered dielectrics. The single points are only of the charges that HSE06 holds. So small a cell can't show a shallow level. A layer's band edges are calculated apart, in the same functional on a k-mesh, and lined up by the potential at its inner atoms. They are the bulk material's, and lack a thin layer's confinement, though a monolayer's are those of the lone sheet. A crystal's have r²SCAN's shift from spin–orbit coupling, which nothing else has, and a glass's lie in the tails of its bands. No energy has vibrations or temperature.", "known_errors": "Against 10 measured activation energies of H₂'s reaction with dangling bonds and of the H's loss, with zero-point terms, HSE06 was 0.35 eV off on average (16% of their size). That missed our marks, but beat predicting no change between like cases. The others' mean misses were: HISS 0.36 eV (17%), r²SCAN 0.39 eV (18%). At the Si and Ge of a channel, its barriers counted from H₂ in the gas were on average 0.33 eV too low (21%), and its energies to free an H atom 0.48 eV too high (18%). Some of the measured barriers count from H₂ dissolved in the oxide, which could move that first error by 0.1 eV (6%) either way. Those are all in Si, SiGe, SiC or SiO₂, and no other material's, passivant's or step's energy was checked. r²SCAN's anharmonic X–H stretches were on average 2.6% from 12 measured ones, some of them on free surfaces. That failed our check, as it did no better between like cases than predicting no change. Against 10 measured levels of dangling bonds at Si and SiC under SiO₂, HSE06 was 0.58 eV off on average (28% of the gap). That failed our check, as it did no better between like cases than predicting no change. On Si its +1/0 levels were on average 0.31 eV too low (28%), and its 0/−1 levels 0.13 eV too high (12%). On SiC those of a C adatom over a second-layer C, which may not be the measured centre, were 2.01 eV too high (62%). Against 46 measured levels of main-group defects in bulk crystals, placed in the middle of such stacks' channels, HSE06 gave a value for 43, and was 0.13 eV off on average (7% of the gap). That missed our marks, but beat predicting no change between like cases. Against 24 measured levels of transition metals placed likewise, HSE06 was 0.18 eV off on average (13% of the gap). That passed our check. Against 9 measured levels in insulators, which are less surely assigned, HSE06 gave a value for 7, and was 0.54 eV off on average (8% of the insulator's calculated gap), mostly too low. That missed our marks, but beat predicting no change between like cases. Against 36 measured valence offsets at insulators, HSE06 was 0.73 eV off on average (36% of their size), mostly too low. That missed our marks, but beat predicting no change between like cases. HSE06's isotropic hyperfine couplings were a median of 22% from 9 measured ones. That missed our marks, but beat predicting no change between like cases. This stack's HSE06 barrier for holes from Si into amorphous SiO₂, as a mean over its interfaces, is 0.61 eV (14%) under the median of 4 laboratories' measurements. This stack's HSE06 barrier for holes from amorphous HfO₂ into amorphous SiO₂, as a mean over its interfaces, is 0.54 eV (53%) under the median of 2 laboratories' measurements. This stack's HSE06 barrier for electrons from the valence edge of Si into amorphous SiO₂, as a mean over its interfaces, is 0.63 eV (15%) under the median of 2 laboratories' measurements. A 4×4 k-mesh moved r²SCAN's formation energies of seven defects by up to 0.03 eV (about 1%) in a stack on Si that is 12 Å wide, and a Si vacancy's by 0.18 eV (about 5%) in one of 11 Å. The search for forms had one round unless the method says two, and it can miss a lower one, above all in a glass. After one round, a harder search put some charge over 0.1 eV lower in r²SCAN in 18 of 70 random defects, by 0.55 eV on average (19% of those formation energies) and up to 1.3. After two, a third round did so in 8 of 50 others, by 0.47 eV on average (23% of those formation energies) and up to 1.0. A state with fewer than two unpaired electrons had our DFT code's light search for lower electronic states, and its standard one lowered none of 180 such states. In 139 defects, VASP's r²SCAN levels on the same structures differed by 0.02 eV on average (0.8% of the first layer's HSE06 gap). In 73 cases drawn at random, a wider search from another seed found a passivated form over 0.1 eV lower in r²SCAN for 21, by up to 3.44 eV (74% of its binding energy). In 69 cases, VASP's r²SCAN binding energy on the same structures differed by 0.03 eV on average (0.5%).", "notes": ["The stack was built round an H atom at this site, so a larger passivant may have less room than one that was there as the insulator grew.", "In each charge the search preferred forms in which the passivant stays as a cap on that atom. One with other bonds can be lower.", "In HSE06 the passivant isn't only a cap, as it also bonds to other atoms: in charge +1, Si81; in charge −1, Si217. Such a charge's energies aren't those of one bond.", "Where a charge has rebonded, that goes into its binding and reaction energies too.", "At a level outside the gap of Si, one of the two charges would in time give its carrier to those bands. It stays at the defect here, since this thin cell's gap is wider or its own atoms hold it.", "With the passivant: In HSE06's charge +1 every held start rebonded, so that the defect left the site at which it was made, or spread into the glass. A level to a charge that stayed includes that rearrangement, which needn't be undone when the carrier returns."], "conventions": "Edges, levels and orbitals count from each functional's own valence edge of Si, where that layer comes nearest to the bare defect. A built-in field makes that edge vary with depth, which moves any energy that changes the charge. A binding energy is what it takes to remove the passivant, and a reaction energy is negative where passivation gives energy off. An energy at an edge or at mid-gap has the Fermi level there in Si, and each defect in its lowest held charge. Atoms keep their numbers in the clean stack, added ones follow those, and z runs across the layers. Each near atom is at its periodic image nearest the defect, so a bond may cross the cell's edge. An IAO charge is an atom's charge in our DFT code's intrinsic atomic orbitals.", "band_edges_eV": {"HSE06": {"Si": {"valence": 0.0, "conduction": 1.13}, "amorphous SiO₂": {"valence": -3.96, "conduction": 3.52}, "amorphous HfO₂": {"valence": -3.2, "conduction": 2.36}}, "HISS": {"Si": {"valence": 0.0, "conduction": 1.41}, "amorphous SiO₂": {"valence": -4.45, "conduction": 4.1}, "amorphous HfO₂": {"valence": -3.63, "conduction": 2.73}}, "TASK": {"Si": {"valence": 0.0, "conduction": 1.0}, "amorphous SiO₂": {"valence": -3.73, "conduction": 4.77}, "amorphous HfO₂": {"valence": -2.93, "conduction": 2.39}}, "r²SCAN": {"Si": {"valence": 0.0, "conduction": 0.76}, "amorphous SiO₂": {"valence": -3.36, "conduction": 3.0}, "amorphous HfO₂": {"valence": -2.68, "conduction": 1.77}}, "G₀W₀ from HSE06, in the bulk crystal, on HSE06's scale, with no like correction to the defect's levels": {"known_error": "G₀W₀'s edges aren't shown to be better than the hybrids'. It has no vertex terms or vibrations, its gap of Si is 1.41 eV, or 26% over the 1.12 measured at room temperature, and a start from r²SCAN made seven crystals' gaps 6 to 15% narrower.", "Si": {"valence": -0.55, "conduction": 0.86}}}, "binding_energy_eV": {"against a free O atom": {"with both in charge +1": {"HSE06": 6.71, "HISS": 6.8, "r²SCAN": 7.0}, "with both in charge 0": {"HSE06": 5.2, "HISS": 5.01, "r²SCAN": 5.7}, "with both in charge −1": {"HSE06": 6.69, "HISS": 6.77, "r²SCAN": 6.97}, "at the valence edge": {"HSE06": 6.71, "HISS": 6.8, "r²SCAN": 7.0}, "at mid-gap": {"HSE06": 6.55, "HISS": 6.6, "r²SCAN": 6.74}, "at the conduction edge": {"HSE06": 6.47, "HISS": 6.49, "r²SCAN": 6.66}}}, "reaction_energy_at_mid-gap_eV": {"exchanging atoms with O₂ molecules": {"HSE06": -3.83, "HISS": -4.06, "r²SCAN": -3.91}, "from H₂O, giving off H₂": {"HSE06": -1.22, "HISS": -1.31, "r²SCAN": -1.43}}, "effect on the gap of Si": {"bare, it has a deep level in the gap; with the passivant, it has a deep level in the gap, with a charge that has rebonded": ["HSE06", "HISS", "TASK", "r²SCAN"]}, "lowest_held_charges_as_the_Fermi_level_rises_through_that_gap": {"bare": {"HSE06": ["+1", "0"], "HISS": ["+1", "0"], "TASK": ["+1", "0"], "r²SCAN": ["+1", "0"]}, "passivated": {"HSE06": ["+1", "−1"], "HISS": ["+1", "−1"], "TASK": ["+1", "−1"], "r²SCAN": ["+1", "−1"]}}, "charge_transition_levels_eV": {"bare": {"+1/0": {"HSE06": 0.4, "HISS": 0.5, "TASK": 0.17, "r²SCAN": 0.11}, "0/−1": {"HSE06": 1.35, "HISS": 1.69, "TASK": 1.27, "r²SCAN": 1.07}}, "passivated": {"+1/0, which are never the lowest together in HSE06": {"HSE06": 1.92, "HISS": 2.29, "TASK": 1.4, "r²SCAN": 1.41}, "+1/−1": {"HSE06": 0.89, "HISS": 1.11, "TASK": 0.63, "r²SCAN": 0.61}, "0/−1, which are never the lowest together in HSE06": {"HSE06": -0.14, "HISS": -0.07, "TASK": -0.14, "r²SCAN": -0.2}}}, "agreement_of_the_functionals": {"spread_of_the_binding_energy_at_mid-gap": "0.19 eV, or 3% of HSE06's binding energy", "all_give_the_reaction_with_the_elements_one_sign": true}, "bare_at_mid-gap_in_HSE06": [{"charge": "0", "net_spin_moment_mu_B": 1, "atoms": [{"atom": "Si91", "bonds_angstrom": {"O97": 1.659, "Si81": 2.315, "Si88": 2.324}, "bond_angles_degrees": [107.5, 107.9, 112.8], "iao_charge": 0.52, "iao_charge_in_the_clean_stack": 0.67}], "largest_move_of_a_host_atom_angstrom": {"within 5 Å": 0.06, "beyond": 0.03}, "hirshfeld_spins": {"Si91": 0.55}, "hyperfine_couplings_MHz": [{"atom": "Si91", "isotope": "Si-29", "isotropic": -464.3, "principal_values": [-597.8, -399.1, -396.1]}, {"atom": "Si81", "isotope": "Si-29", "isotropic": -28.8, "principal_values": [-41.5, -23.4, -21.6]}, {"atom": "Si88", "isotope": "Si-29", "isotropic": -28.7, "principal_values": [-41.3, -23.4, -21.5]}, {"atom": "O97", "isotope": "O-17", "isotropic": -25.5, "principal_values": [-38.6, -19.2, -18.5]}], "localised_orbitals": [{"eV": 0.03, "spin": "up", "filling": 1.0, "share_on_the_near_atoms": 0.78, "largest_shares": {"Si91": 0.4, "Si81": 0.08, "Si88": 0.08}}], "included_correction_for_periodic_images_eV": 0.0}], "passivated_in_HSE06": [{"charge": "+1", "net_spin_moment_mu_B": 0, "atoms": [{"atom": "O290", "bonds_angstrom": {"Si91": 1.608, "Si81": 1.695}, "bond_angles_degrees": [129.9], "iao_charge": -0.88}, {"atom": "Si91", "bonds_angstrom": {"O97": 1.601, "O290": 1.608, "O129": 1.875, "Si88": 2.343}, "bond_angles_degrees": [95.2, 106.9, 108.6, 111.1, 113.5, 120.8], "iao_charge": 1.37, "iao_charge_in_the_clean_stack": 0.67}, {"atom": "Si81", "bonds_angstrom": {"O290": 1.695, "Si90": 2.301, "Si76": 2.334, "Si73": 2.387}, "bond_angles_degrees": [98.4, 99.9, 108.4, 111.7, 117.2, 120.9], "iao_charge": 0.44, "iao_charge_in_the_clean_stack": -0.17}], "new_bonds_angstrom": {"Si81–O290": 1.69, "Si91–O129": 1.88, "Si91–O290": 1.61}, "broken_bonds_angstrom": {"Si81–Si91": 2.99}, "largest_move_of_a_host_atom_angstrom": {"within 5 Å": 0.84, "beyond": 0.23}, "included_correction_for_periodic_images_eV": -0.01, "near_atoms_angstrom": {"O290": [0.46, -0.62, -0.27], "Si91": [-1.06, -0.26, 0.12], "O129": [-1.21, 0.15, 1.95], "Si81": [1.06, -1.52, -1.57], "O97": [-1.9, -1.61, 0.21], "Si88": [-1.84, 1.23, -1.51], "O272": [0.52, -1.82, 2.52], "Si217": [-0.93, -1.28, 3.0], "Si175": [-1.6, 1.81, 2.53], "O205": [-0.16, 2.48, 2.59], "O101": [2.62, -2.47, 0.93], "Si76": [2.39, -0.12, -2.88], "O107": [-2.55, 2.43, 1.39], "O103": [1.98, 3.0, 1.16], "Si90": [2.12, -3.21, -0.43], "Si119": [2.08, -2.38, 2.45], "Si94": [-2.92, -2.8, -0.34], "Si73": [-0.39, -2.86, -2.91], "Si92": [2.73, 3.14, -0.32], "Si275": [0.78, 3.68, 2.01], "Si80": [-3.16, -0.21, -2.88]}}, {"charge": "0", "net_spin_moment_mu_B": 1, "atoms": [{"atom": "O290", "bonds_angstrom": {"Si91": 1.547}, "iao_charge": -0.88}, {"atom": "Si91", "bonds_angstrom": {"O290": 1.547, "O97": 1.66, "Si81": 2.366, "Si88": 2.382}, "bond_angles_degrees": [104.1, 104.6, 104.9, 105.3, 110.7, 126.9], "iao_charge": 1.12, "iao_charge_in_the_clean_stack": 0.67}], "new_bonds_angstrom": {"Si91–O290": 1.55}, "largest_move_of_a_host_atom_angstrom": {"within 5 Å": 0.09, "beyond": 0.03}, "hirshfeld_spins": {"O290": 0.21, "Si88": 0.14, "Si81": 0.12, "Si91": 0.09}, "hyperfine_couplings_MHz": [{"atom": "O290", "isotope": "O-17", "isotropic": -13.7, "principal_values": [-88.0, 22.2, 24.6]}, {"atom": "Si88", "isotope": "Si-29", "isotropic": -29.0, "principal_values": [-79.2, -4.4, -3.5]}, {"atom": "Si81", "isotope": "Si-29", "isotropic": -24.9, "principal_values": [-72.2, -1.7, -0.8]}, {"atom": "Si91", "isotope": "Si-29", "isotropic": 59.8, "principal_values": [43.0, 66.4, 69.8]}], "localised_orbitals": [{"eV": 0.4, "spin": "down", "filling": 0.0, "share_on_the_near_atoms": 0.61, "largest_shares": {"O290": 0.17, "Si88": 0.14, "Si81": 0.13, "Si91": 0.09}}], "included_correction_for_periodic_images_eV": -0.01}, {"charge": "−1", "net_spin_moment_mu_B": 0, "atoms": [{"atom": "O290", "bonds_angstrom": {"Si91": 1.596, "Si217": 1.732}, "bond_angles_degrees": [133.2], "iao_charge": -0.9}, {"atom": "Si91", "bonds_angstrom": {"O290": 1.596, "O97": 1.625, "Si81": 2.345, "Si88": 2.376}, "bond_angles_degrees": [99.3, 104.8, 106.0, 107.3, 112.9, 124.1], "iao_charge": 1.1, "iao_charge_in_the_clean_stack": 0.67}], "new_bonds_angstrom": {"Si91–O290": 1.6, "Si217–O290": 1.73}, "largest_move_of_a_host_atom_angstrom": {"within 5 Å": 0.51, "beyond": 0.3}, "included_correction_for_periodic_images_eV": -0.02}], "higher_forms_with_the_passivant": {"charge −1": {"r²SCAN": [{"eV_higher": 0.42, "net_spin_moment_mu_B": 0, "new_bonds_angstrom": {"Si91–O290": 1.56}}]}}, "charges_tried_and_not_held_with_the_passivant": {"r²SCAN": {"+3": "a hole lay in the stack's own filled states, wholly or in part", "+2": "a hole lay in the stack's own filled states, wholly or in part"}}, "run_times": ["r²SCAN relaxation in our DFT code, 8 runs (288 to 289 atoms): 144 to 383 s each on 16 vCPUs (AMD EPYC).", "search of the defect's forms with the learned potential PET-MAD, 3 runs (288 to 289 atoms): 325 to 442 s each on 16 vCPUs (AMD EPYC, Intel Xeon).", "r²SCAN single point with a search for lower states in our DFT code (289 atoms): 184 s on 32 vCPUs (AMD EPYC).", "r²SCAN rough single points on the proposed forms in our DFT code, 3 runs (288 to 289 atoms): 39 to 166 s each on 16 vCPUs (AMD EPYC, Intel Xeon).", "r²SCAN single point with a search for lower states in our DFT code, 3 runs (288 atoms): 22 to 35 s each on one H200.", "HSE06 relaxation in our DFT code (289 atoms): 481 s on 32 vCPUs (AMD EPYC).", "HSE06 single point with a search for lower states in our DFT code, 4 runs (289 atoms): 74 to 78 s each on one H100.", "HSE06 relaxation in our DFT code, 2 runs (288 atoms): 25 to 31 s each on one H200.", "HSE06 relaxation in our DFT code, 5 runs (288 to 289 atoms): 27 to 47 s each on one H100.", "HSE06 single point with a search for lower states in our DFT code, 3 runs (288 atoms): 68 to 74 s each on one H200.", "HISS single point with a search for lower states in our DFT code, 4 runs (288 to 289 atoms): 100 to 114 s each on one H200.", "TASK single point with a search for lower states in our DFT code, 2 runs (288 atoms): 18 to 39 s each on one H200.", "TASK single point with a search for lower states in our DFT code (289 atoms): 215 s on 32 vCPUs (AMD EPYC).", "TASK single point with a search for lower states in our DFT code, 4 runs (288 to 289 atoms): 20 to 37 s each on one H100.", "r²SCAN relaxation in our DFT code, 9 runs (289 atoms): 13 to 26 s each on one H100.", "relaxations with a learned potential, and not DFT, 6 runs (289 atoms): 4 to 9 s each on one shared H100.", "r²SCAN single point with a search for lower states in our DFT code, 4 runs (289 atoms): 21 to 26 s each on one H100.", "HISS single point with a search for lower states in our DFT code, 3 runs (289 atoms): 94 to 131 s each on one H100."]}